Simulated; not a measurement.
{"formula": "Rb3MnH8", "space_group": "P6_3mc", "property": "relaxed structure and formation energy", "method": {"name": "r²SCAN", "program": "dft", "known_error": "On compounds other than oxides and halides in our tests, it missed measured formation enthalpies by 0.06 eV per atom and volumes by 1.6% on average. Its competing phases and elements may have used any of our builds. Put on one zero, their energies agreed within 0.13 meV per atom in nine of ten, but about one magnetic run in fifty ended in another state."}, "notes": ["A learned potential took the relaxation's first steps, and DFT finished it. No distortion of lower symmetry was looked for, except any that an order of spins or orbitals brings, so the crystal may be unstable against one.", "The hull is built from a list of measured and predicted phases of these elements, in the same method. Most of those were relaxed by a learned potential and then loosely by DFT, which in a few left the potential's cell as it was.", "In our tests the cohesive energies of 22 transition metals missed by 0.4 eV per atom on average, and a compound carries its elements' errors in proportion.", "The formation energy leaves out zero-point energy, which matters with so much hydrogen.", "A label such as H1 counts that element's sites, in the structure's order.", "The formation energy is relative to bcc Rb, antiferromagnetic δ-Mn (lower in r²SCAN than its usual form) and H₂ molecules.", "Our list of phases has no other structure of this formula, so none was compared.", "r²SCAN can choose the wrong magnetic order, or give one to a crystal that really has none."], "caution": "Some of these results are doubtful; see the notes after them.", "values": {"formation_energy_eV_per_atom": -0.167, "energy_above_hull_meV_per_atom": 35, "cohesive_energy_eV_per_atom": 2.18, "band_gap_eV": 2.2, "gap_is_direct": false, "least_direct_gap_eV": 2.22, "density_g_per_cm3": 2.81, "volume_Å3_per_atom": 15.72, "magnetic_order": "ferromagnetic", "kind_of_order_is_decided_in_this_method": true, "net_moment_μB_per_formula_unit": 2.0, "dimensions_of_bonding": 3, "is_polar": true, "nearest_neighbours_Å": {"Mn–H": 1.56, "Rb–H": 2.86}, "neighbours": {"Rb": "10 H at 2.86 to 3.28 Å", "Mn": "7 H (1 at 1.56 and 6 at 1.60 Å)", "H1": "6 Rb at 2.88 Å", "H2": "1 Mn at 1.56 Å and 3 Rb at 2.94 Å", "H3": "1 Mn at 1.60 Å and 3 Rb (2 at 2.86 and 1 at 3.04 Å)", "H4": "1 Mn at 1.60 Å and 4 Rb (2 at 2.97 and 2 at 3.28 Å)"}, "shortest_distances_of_other_pairs_Å": {"Rb–Mn": 3.99}, "lowest_mixture_of_other_formulas": [{"formula": "Rb2MnH6", "space_group": "Fm-3m", "share_of_atoms": 0.75, "formation_energy_eV_per_atom": -0.212, "structure_is_from": "Alexandria"}, {"formula": "RbH", "space_group": "Fm-3m", "share_of_atoms": 0.167, "formation_energy_eV_per_atom": -0.257, "structure_is_from": "the Materials Project"}, {"formula": "H2", "share_of_atoms": 0.083}], "energy_above_that_mixture_meV_per_atom": 35}, "structure": {"cell": {"a": 8.127, "c": 6.593}, "sites": [["Rb", "6c", 0.1681, 0.8319, 0], ["Mn", "2b", "1/3", "2/3", 0.4916], ["H", "2a", 0, 0, 0.2498], ["H", "2b", "1/3", "2/3", 0.7284], ["H", "6c", 0.2239, 0.7761, 0.5545], ["H", "6c", 0.4185, 0.5815, 0.3308]], "relaxed_in": "r²SCAN", "before_relaxation": {"source": "a calculated one from the Alexandria database", "space_group": "P6_3mc", "cell": {"a": 8.14, "c": 6.574}, "sites": [["Rb", "6c", 0.1674, 0.8326, 0], ["Mn", "2b", "1/3", "2/3", 0.4968], ["H", "2a", 0, 0, 0.25], ["H", "2b", "1/3", "2/3", 0.7379], ["H", "6c", 0.2222, 0.7778, 0.5506], ["H", "6c", 0.4161, 0.5839, 0.3297]]}}, "notes_on_the_results": {"notes": ["The relaxed crystal is itself among the listed phases, one from Alexandria.", "The band gap runs from the top of the valence bands at Γ in the majority spin to the bottom of the conduction bands at a point near k = (0, 0, 0.38) in the other. The least direct gap within one spin lies at Γ. Here k is in the reciprocal axes of the conventional cell.", "Without a U, the gap in r²SCAN of a compound with moments on an open d shell can be several times too narrow."]}, "run_times": {"relaxation_and_ground_state": ["The learned potential PET-OMat, first guess at the structure, which DFT may not use (24 atoms): 9 s on 4 vCPUs (Intel Xeon).", "r²SCAN single point, 5 runs (24 atoms): from 20 s (36 k-points, light settings) to 49 s (36 k-points, spin-polarised) on 4 vCPUs (Intel Xeon), summing to 2.8 min.", "r²SCAN single point, 6 runs (spin-polarised): from 21 s (24 atoms, 150 k-points) to 2.0 min (48 atoms, 108 k-points) on 16 vCPUs (Intel Xeon), summing to 4.2 min.", "r²SCAN relaxation (24 atoms, 36 k-points, spin-polarised, 6 steps): 16 s on 16 vCPUs (Intel Xeon).", "r²SCAN single point with band energies, 2 runs (24 atoms, 6×6×6 k-mesh, spin-polarised): 20 s (bands at 45 k-points) and 29 s (bands at 9 k-points) on 16 vCPUs.", "Together these used 96 vCPU-minutes."]}}